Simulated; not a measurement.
{"formula": "Sc2Hf2C3", "space_group": "C2/m", "property": "plasma frequency and Fermi velocity", "method": {"name": "r²SCAN", "program": "The DFT code and BoltzTraP2 26.3.1", "known_error": "In our tests on 28 metals, its plasma frequencies missed the measured ones by 13% in the median and were mostly too high, most of all in the magnets Fe and FeSn, at 1.7 and 2.6 times the measured."}, "notes": ["BoltzTraP2 interpolated the bands from 4122 irreducible k-points. The sums over the Fermi surface are at 300 K, without spin–orbit coupling. The plasma frequency is Drude's, unscreened. All electrons are taken to have one mean free path λ, which isn't calculated. Correlations that make electrons heavier are left out."], "values": {"plasma_frequency_eV": 2.44, "rms_fermi_velocity_1e5_m_per_s": 2.67, "resistivity_times_mean_free_path_1e-16_ohm_m2": 25.2, "lowest_plasma_frequency_eV": 1.87, "highest_plasma_frequency_eV": 2.84, "resistivity_times_mean_free_path_along_best_axis_1e-16_ohm_m2": 19.8, "resistivity_times_mean_free_path_along_worst_axis_1e-16_ohm_m2": 40.9}, "structure": {"cell": {"a": 10.977, "b": 3.293, "c": 5.734, "beta": 100.17}, "sites": [["Sc", "4i", 0.1364, 0, 0.3709], ["Hf", "4i", 0.373, 0, 0.1073], ["C", "2a", 0, 0, 0], ["C", "4i", 0.2473, 0, 0.7551]], "relaxed_in": "r²SCAN", "starting_structure": "a calculated one from the Alexandria database"}, "ground_state": {"method": "r²SCAN", "program": "dft", "energy_above_hull_meV_per_atom": 34, "magnetic_order": "none"}, "notes_on_the_results": {"notes": ["The plasma frequency is 2.84 eV along b, 2.53 at 24° from [101] and 1.87 at 11° from [10−1], with a root mean square of 2.44. On their own k-mesh, these sums have 0.47 states per eV and atom at the Fermi level.", "The resistivity times λ is 19.8 × 10⁻¹⁶ Ω m² at 27° from [101], 22.7 along b and 40.9 at 8° from [10−1], with a harmonic mean of 25.2."]}, "run_times": {"this_property": ["r²SCAN single point with band energies, 8 runs (7 atoms, 432 k-points): from 10 s (bands at 214 k-points) to 24 s (bands at 2,061 k-points) on 16 vCPUs (AMD EPYC), summing to 2.0 min.", "BoltzTraP2, band interpolation and Boltzmann transport, 3 runs (7 atoms, 4 bands): from 4 s (214 irreducible k-points) to 9 s (1,429 irreducible k-points) on 4 vCPUs (AMD EPYC), summing to 17 s.", "BoltzTraP2, band interpolation and Boltzmann transport (7 atoms, 4 bands, 4,122 irreducible k-points): 35 s on 32 vCPUs (AMD EPYC).", "Together these used 53 vCPU-minutes."]}}